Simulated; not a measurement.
{"formula": "Mn2N", "space_group": "Pbcn", "property": "dilute substitutional solute", "of": {"solute": "Cu"}, "method": {"name": "r²SCAN supercell, relaxed in a fixed cell and corrected for its strain", "program": "dft", "known_error": "In pure non-magnetic metals, plain r²SCAN missed 22 measured heats of solution by 0.13 eV on average and up to 0.5, 32 changes of volume by 0.6 Å³ and up to 3.8, with transition metals' the worst, and 18 bindings with a vacancy by 0.07 eV and up to 0.2, and all three heats at saturation were 0.3 to 0.7 eV too high; no compound was checked; no magnet was checked in this functional."}, "notes": ["One atom of Cu took the place of one of Mn or N in an antiferromagnetic supercell of 96 atoms that repeats every 10.9 Å, and the atoms were relaxed in the fixed cell. Each of three unlike sites was calculated.", "The remaining notes are on the crystal's structure and ground state.", "r²SCAN can give a metal moments that are too large, or that the real one lacks, and can choose the wrong order.", "r²SCAN's large moments on Mn made several metals' volumes over 5% too large in our tests."], "caution": "The crystal's structure or ground state is in some doubt; see the notes after the results.", "values": {"replaces": "Mn", "heat_of_solution_from_its_element_eV": 1.19, "chemical_potential_of_the_replaced_atom_for_that_heat_from_its_element_eV": -0.04, "heat_of_solution_at_saturation_eV": 1.47, "change_of_volume_Å3_per_solute_atom": -0.6}, "structure": {"cell": {"a": 4.641, "b": 5.756, "c": 4.984}, "sites": [["Mn", "8d", 0.2473, 0.1255, 0.0874], ["N", "4c", 0, 0.3705, 0.25]], "relaxed_in": "r²SCAN", "starting_structure": "a calculated one from the Materials Project"}, "ground_state": {"method": "r²SCAN", "program": "dft", "energy_above_hull_meV_per_atom": 38, "magnetic_order": "antiferromagnetic"}, "notes_on_the_results": {"notes": ["Its heat of solution on Mn is 1.19 eV, counted from fcc Cu (space group Fm-3m). By these energies the host lies above a mixture of other phases, and so can't grow in equilibrium. The conditions that those would set stand in for its growth, with a chemical potential, counted from the element at 0 K, of −0.04 eV for Mn. The heat would be 1.32 eV on Mn and 2.36 eV on N. At saturation the heat on Mn is 1.47 eV, with chemical potentials, counted from the elements at 0 K, of −0.28 eV for Cu and −0.04 eV for Mn, in equilibrium with solid Mn₃N₂ from the Materials Project, solid Mn₄N from the Materials Project and solid Mn₂Cu from our own calculations. That heat depends on how stable solid Mn₂Cu really is, for which only a predicted structure was used. The higher the heat at saturation, the less dissolves. The host lies 38 meV per atom above its competing phases of other formulas, and is taken as level with them for the chemical potentials, which is a convention: setting them by the host and some of those phases could move a heat by many times that much.", "With the Cu on Mn, relaxing moves the nearest atoms: 3 N by 0.05 Å outwards. The Cu ends 0.14 Å off the site, and as nearest neighbours has 3 N at 2.05 to 2.19 Å. By the cell's stress and the host's bulk modulus, each atom of Cu would shrink the crystal by 0.6 Å³, or 5% of a mean atom's volume. The Cu itself has next to no moment. The cell has a net moment of 3.93 μB.", "On Mn the Cu would change the volume by −0.3 Å³, and has 3 N at 1.99 to 2.21 Å. On N it would change the volume by +13.6 Å³, ends 0.85 Å off the site, and has 6 Mn at 2.20 to 2.64 Å.", "No site between the atoms was calculated. Each cell was relaxed again after the Cu had been pushed 0.3 Å off its place, so that no symmetry could hold it. That gained no more than 0.02 eV. A lower form may still have been missed. Zero-point motion and the entropy of vibrations are left out.", "The remaining notes are on the crystal's structure and ground state.", "Another structure of this formula, one built by analogy in space group P4_2/mnm, lies 33 meV per atom below the crystal.", "A non-collinear magnetic order, of which none was calculated, is likely to be lower.", "In its magnetic order, a distortion strains the crystal by up to 0.2% and shifts atoms by up to 0.04 Å, which is averaged out in the structure that is given."]}, "run_times": {"this_property": ["Choice of a supercell: 2 s on 16 vCPUs (Intel Xeon).", "r²SCAN single point (24 atoms, 600 k-points, spin-polarised): 42 s on 16 vCPUs (AMD EPYC).", "r²SCAN single point, 2 runs (24 atoms, 600 k-points, spin-polarised): 4 s each on one H100 GPU.", "r²SCAN single point, 6 runs (96 atoms, 16 k-points, spin-polarised): 2.2 to 3.3 min each on 16 vCPUs (AMD EPYC), summing to 16 min.", "r²SCAN single point, 3 runs (96 atoms, 150 k-points, spin-polarised): 8.8 to 14 min each on 32 vCPUs, summing to 32 min.", "r²SCAN relaxation in a fixed cell, 9 runs (96 atoms, 16 k-points, spin-polarised): from 3.2 min (4 steps) to 8.2 min (10 steps) on 16 vCPUs (AMD EPYC), summing to 46 min.", "Together these used 34 vCPU-hours and 9 s of an H100.", "Its runs, timed or not, include those on the perfect crystal, but not any shared ones behind its elements' energies and its competing phases."]}}